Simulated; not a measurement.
{"formula": "SrRu2Al9", "space_group": "P6/mmm", "property": "plasma frequency and Fermi velocity", "method": {"name": "r²SCAN", "program": "The DFT code and BoltzTraP2 26.3.1", "known_error": "In our tests on 28 metals, its plasma frequencies missed the measured ones by 13% in the median and were mostly too high, most of all in the magnets Fe and FeSn, at 1.7 and 2.6 times the measured."}, "notes": ["BoltzTraP2 interpolated the bands from 510 irreducible k-points. The sums over the Fermi surface are at 300 K, without spin–orbit coupling. The plasma frequency is Drude's, unscreened. All electrons are taken to have one mean free path λ, which isn't calculated. Correlations that make electrons heavier are left out."], "values": {"plasma_frequency_eV": 3.74, "rms_fermi_velocity_1e5_m_per_s": 5.52, "resistivity_times_mean_free_path_1e-16_ohm_m2": 21.5, "lowest_plasma_frequency_eV": 3.3, "highest_plasma_frequency_eV": 4.48, "resistivity_times_mean_free_path_along_best_axis_1e-16_ohm_m2": 15.2, "resistivity_times_mean_free_path_along_worst_axis_1e-16_ohm_m2": 27.1}, "structure": {"cell": {"a": 8.172, "c": 3.921}, "sites": [["Sr", "1a", 0, 0, 0], ["Ru", "2c", "1/3", "2/3", 0], ["Al", "3f", 0.5, 0, 0], ["Al", "6m", 0.2119, 0.4238, 0.5]], "relaxed_in": "r²SCAN", "starting_structure": "a calculated one from the Alexandria database"}, "ground_state": {"method": "r²SCAN", "program": "dft", "energy_above_hull_meV_per_atom": 50, "magnetic_order": "none"}, "notes_on_the_results": {"notes": ["The plasma frequency is 3.30 eV in the ab plane and 4.48 along c, with a root mean square of 3.74. On their own k-mesh, these sums have 0.33 states per eV and atom at the Fermi level.", "The resistivity times λ is 27.1 × 10⁻¹⁶ Ω m² in the ab plane and 15.2 along c, with a harmonic mean of 21.5."]}, "run_times": {"this_property": ["r²SCAN single point with band energies (12 atoms, 250 k-points, bands at 49 k-points): 16 s on 4 vCPUs (AMD EPYC).", "r²SCAN single point with band energies, 6 runs (12 atoms, 250 k-points): from 6 s (bands at 90 k-points) to 14 s (bands at 320 k-points) on 16 vCPUs (AMD EPYC), summing to 57 s.", "BoltzTraP2, band interpolation and Boltzmann transport, 4 runs (12 atoms, 5 bands): from 6 s (90 irreducible k-points) to 7 s (510 irreducible k-points) on 4 vCPUs (AMD EPYC), summing to 27 s.", "Together these used 18 vCPU-minutes."]}}